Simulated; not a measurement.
{"material": "GaN with Sc on 41.7% of the cation sites, with the dopants in quasi-random arrangement 2, stress-free", "wanted": "its permittivity, stiffness and piezoelectric constants", "series": ["GaN with 20 Sc on cation sites, in a cell of 48 formula units, stress-free: the dopants' arrangement changes", "GaN with n Sc on cation sites, in a cell of 48 formula units, with the dopants in quasi-random arrangement 2, stress-free: the number n changes"], "method": "Plane-wave PAW DFT in our DFT code, at 0 K, in a neutral periodic cell of 48 formula units, Ga28Sc20N48, with a smooth cutoff centred at 570 eV (510 in HSE06). Structures were searched with the learned potential PET-MAD, and relaxed on the forces of r²SCAN+rVV10. The cations are in one fixed quasi-random arrangement. The cell's a and c are relaxed, and it keeps its hexagonal shape. Values in r²SCAN, PBEsol, LDA and HSE06 are each relaxed again in that functional, on its own lattice. Gaps are between the last filled and the first empty level on four k-points that include Γ, after a search for lower electronic states. Optical permittivities and Born charges are by perturbation theory, on k-points that our DFT code refines. The ions' harmonic response, the stiffness and the Berry phases are by finite differences on a shifted 2×2×2 k-mesh, and in HSE06 on those four points.", "definitions": "Permittivities are relative and at fixed strain, stiffnesses are at fixed field, and piezoelectric constants are the proper ones. All are those of one domain, with no part from moving walls, hopping defects or a change of phase. Axis 3 is c, from a cation to the anion that it bonds along c, and the tensors are averaged about it. d33f = e33/C33 and e31f = e31 − e33·C13/C33 are a clamped film's, kt² = e33²/(e33² + ε₀·ε33·C33), and the sound speed is the longitudinal one at open circuit. The effective polar frequency is that at which one vibration with all the Born charges' strength would give the ions' part of the permittivity. The shifts are means along axis 3, for a field or a strain along it, and linearity is tested only there. Coordinations are Hoppe's effective ones.", "known_errors": ["Mean errors of r²SCAN+rVV10 against measurements at room temperature, with marks that were set beforehand: undoped wurtzites' stiffness, 5% on 15 values (mark 10%); undoped wurtzites' piezoelectric constants, 17% on 6 values (mark 20%); undoped wurtzites' static permittivity, 8% on 5 values (mark 15%); d33 in wurtzite alloys other than AlScN, 57% on 4 values (mark 30%), which misses; their gain in d33, 37% on 6 changes with doping (mark 50%); wurtzites' optical permittivity, 12% on 11 values (mark 10%) and 37% on 5 changes with doping (mark 50%), which misses.", "For GaN alone, the sizes were off by these amounts: static permittivity +0 to +1% (2 values); stiffness −2 to +5% (5 values); optical permittivity +1% (1 value).", "Most alloys' measured values are films' or resonators', and laboratories differ by up to about half, so that error may not all be the method's. Strained films, GaN's piezoelectric constants and hosts other than AlN, GaN and ZnO weren't checked against measurements.", "Against denser k-meshes, in three alloys, the semilocal permittivities, stiffnesses and e33 moved by 0.2% at most, and the shears' e by under 2%.", "In 8 polar cells VASP, along our DFT code's patterns of shifts, differed on average by 12.6% in the ions' part of ε33, 1.2% in e33 and 0.3% in C33.", "In 12 nitride alloys, the standard deviation between two or three quasi-random arrangements was 0 to 8% in e33, 1 to 12% in d33f and 0 to 5% in ε33."], "phases": {"wurtzite": {"static_permittivity_33": {"r²SCAN+rVV10": 14.23, "r²SCAN": 14.17, "PBEsol": 15.05, "LDA": 14.81, "HSE06": 13.63}, "static_permittivity_11": {"r²SCAN+rVV10": 10.87, "r²SCAN": 10.94, "PBEsol": 11.5, "LDA": 11.21, "HSE06": 10.49}, "optical_permittivity_33": {"r²SCAN+rVV10": 6.02, "r²SCAN": 6.0, "PBEsol": 6.57, "LDA": 6.5, "HSE06": 5.58}, "optical_permittivity_11": {"r²SCAN+rVV10": 5.83, "r²SCAN": 5.8, "PBEsol": 6.32, "LDA": 6.26, "HSE06": 5.41}, "e33_C_per_m2": {"r²SCAN+rVV10": 2.19, "r²SCAN": 2.03, "PBEsol": 2.17, "LDA": 2.36, "HSE06": 2.03}, "e31_C_per_m2": {"r²SCAN+rVV10": -0.59, "r²SCAN": -0.55, "PBEsol": -0.58, "LDA": -0.63, "HSE06": -0.55}, "e15_C_per_m2": {"r²SCAN+rVV10": -0.22, "r²SCAN": -0.2, "PBEsol": -0.22, "LDA": -0.24, "HSE06": -0.21}, "d33_pm_per_V": {"r²SCAN+rVV10": 23.0, "r²SCAN": 19.7, "PBEsol": 24.3, "LDA": 27.6, "HSE06": 19.0}, "d31_pm_per_V": {"r²SCAN+rVV10": -8.5, "r²SCAN": -7.3, "PBEsol": -8.9, "LDA": -10.1, "HSE06": -7.0}, "d15_pm_per_V": {"r²SCAN+rVV10": -2.8, "r²SCAN": -2.6, "PBEsol": -3.0, "LDA": -3.2, "HSE06": -2.5}, "d33f_pm_per_V": {"r²SCAN+rVV10": 11.53, "r²SCAN": 10.4, "PBEsol": 11.98, "LDA": 12.85, "HSE06": 10.16}, "e31f_C_per_m2": {"r²SCAN+rVV10": -2.08, "r²SCAN": -1.85, "PBEsol": -2.07, "LDA": -2.35, "HSE06": -1.83}, "thickness_coupling_kt2_percent": {"r²SCAN+rVV10": 16.7, "r²SCAN": 14.4, "PBEsol": 16.3, "LDA": 18.8, "HSE06": 14.6}, "C33_GPa": {"r²SCAN+rVV10": 190, "r²SCAN": 196, "PBEsol": 181, "LDA": 183, "HSE06": 200}, "C11_GPa": {"r²SCAN+rVV10": 275, "r²SCAN": 273, "PBEsol": 262, "LDA": 277, "HSE06": 280}, "C12_GPa": {"r²SCAN+rVV10": 146, "r²SCAN": 140, "PBEsol": 140, "LDA": 152, "HSE06": 141}, "C13_GPa": {"r²SCAN+rVV10": 129, "r²SCAN": 125, "PBEsol": 124, "LDA": 134, "HSE06": 126}, "C44_GPa": {"r²SCAN+rVV10": 79, "r²SCAN": 79, "PBEsol": 74, "LDA": 78, "HSE06": 82}, "sound_speed_along_c_km_per_s": {"r²SCAN+rVV10": 6.83, "r²SCAN": 6.86, "PBEsol": 6.64, "LDA": 6.69, "HSE06": 6.94}, "gap_eV": {"r²SCAN+rVV10": 2.99, "r²SCAN": 3.01, "PBEsol": 2.55, "LDA": 2.73, "HSE06": 3.78}, "lattice_constants_A": {"r²SCAN+rVV10": [3.337, 5.163], "r²SCAN": [3.341, 5.187], "PBEsol": [3.336, 5.161], "LDA": [3.308, 5.103], "HSE06": [3.339, 5.184]}, "what_explains_them_in_r²SCAN+rVV10": {"c_over_a": 1.547, "mean_u": 0.3914, "least_and_most_buckling_of_a_column_A": [0.45, 0.64], "volume_per_cation_site_A3": 24.9, "density_g_per_cm3": 4.895, "by_element": {"Sc": {"coordination": 4.0, "bond_A": 2.079, "bader_charge_e": 1.89, "born_charge_11_33_e": [3.05, 3.31], "shift_against_N_pm_per_MV_per_cm": 0.46, "shift_against_N_pm_per_percent_of_strain": 2.42}, "Ga": {"coordination": 4.0, "bond_A": 1.964, "bader_charge_e": 1.64, "born_charge_11_33_e": [2.74, 2.83], "shift_against_N_pm_per_MV_per_cm": 0.3, "shift_against_N_pm_per_percent_of_strain": 0.87}, "N": {"coordination": 3.9, "bond_A": 2.004, "bader_charge_e": -1.74, "born_charge_11_33_e": [-2.87, -3.03]}}, "largest_shear_stress_that_the_held_shape_leaves_GPa": 0.2, "effective_polar_frequency_11_33_per_cm": [537, 446], "ions'_part_of_the_permittivity_33": {"linear": 8.21, "between fields of ±1 MV/cm": 8.21}, "with_the_ions_clamped": {"e33_C_per_m2": -0.84, "C33_GPa": 336}, "ions'_part_of_e33_C_per_m2": {"linear": 3.04, "between strains of ±0.5%": 3.04}}}}, "changes": {"from": "GaN with Sc on 41.7% of the cation sites, stress-free", "the wurtzite phase's static permittivity along c": {"r²SCAN+rVV10": 0.45, "r²SCAN": 0.39, "PBEsol": 0.49, "LDA": 0.56, "HSE06": 0.36, "methods_agree_on_the_sign": "yes"}, "the wurtzite phase's e33, in C/m²": {"r²SCAN+rVV10": 0.2, "r²SCAN": 0.17, "PBEsol": 0.21, "LDA": 0.25, "HSE06": 0.16, "methods_agree_on_the_sign": "yes"}, "the wurtzite phase's d33 with its plane clamped, in pm/V": {"r²SCAN+rVV10": 1.6, "r²SCAN": 1.33, "PBEsol": 1.71, "LDA": 2.1, "HSE06": 1.21, "methods_agree_on_the_sign": "yes"}, "the wurtzite phase's thickness coupling kt², in %": {"r²SCAN+rVV10": 2.8, "r²SCAN": 2.3, "PBEsol": 2.8, "LDA": 3.6, "HSE06": 2.2, "methods_agree_on_the_sign": "yes"}, "the wurtzite phase's C33, in GPa": {"r²SCAN+rVV10": -11, "r²SCAN": -9, "PBEsol": -10, "LDA": -13, "HSE06": -9, "methods_agree_on_the_sign": "yes"}}, "r²SCAN+rVV10_structure_of_the_wurtzite_phase": {"cell_A": [[10.012, 0.0, 0.0], [0.0, 11.561, 0.0], [0.0, 0.0, 10.327]], "fractional_positions": {"Sc": "0.0052 0.0035 0.9991; 0.0081 0.1701 0.7387; 0.0007 0.5016 0.9918; 0.3319 0.9963 0.9986; 0.4987 0.2509 0.9863; 0.3279 0.1711 0.2434; 0.4948 0.4232 0.2546; 0.3239 0.0061 0.4968; 0.3265 0.5042 0.9946; 0.5036 0.7517 0.0060; 0.4946 0.7414 0.4852; 0.4978 0.9162 0.7417; 0.6655 0.1693 0.2448; 0.8392 0.4175 0.2490; 0.6717 0.0014 0.4893; 0.6708 0.1686 0.7448; 0.6692 0.5016 0.9931; 0.8406 0.9106 0.2417; 0.6690 0.6631 0.7368; 0.8378 0.9096 0.7522", "Ga": "0.1581 0.2550 0.0035; 0.0051 0.1679 0.2575; 0.1630 0.4225 0.2551; 0.0017 0.9936 0.5023; 0.1690 0.2571 0.5007; 0.1684 0.4181 0.7496; 0.1625 0.7513 0.0016; 0.0036 0.6639 0.2534; 0.1660 0.9121 0.2560; 0.0005 0.5007 0.5069; 0.1602 0.7452 0.5025; 0.0060 0.6676 0.7514; 0.1676 0.9112 0.7500; 0.4959 0.2584 0.5097; 0.3250 0.1720 0.7555; 0.4943 0.4188 0.7486; 0.3217 0.6657 0.2543; 0.4946 0.9120 0.2591; 0.3261 0.5005 0.5064; 0.3282 0.6687 0.7510; 0.6683 0.9974 0.0088; 0.8403 0.2447 0.0024; 0.8361 0.2553 0.5018; 0.8369 0.4146 0.7528; 0.8359 0.7472 0.0040; 0.6726 0.6624 0.2594; 0.6716 0.4939 0.5073; 0.8437 0.7437 0.5000", "N": "0.0150 0.0066 0.1995; 0.1554 0.2617 0.1939; 0.0025 0.1653 0.4511; 0.1628 0.4187 0.4462; 0.0090 0.9938 0.6935; 0.1771 0.2611 0.6878; 0.0024 0.1739 0.9395; 0.1648 0.4100 0.9360; 0.0087 0.5061 0.1929; 0.1627 0.7514 0.1926; 0.0022 0.6609 0.4429; 0.1576 0.9067 0.4443; 0.0021 0.5015 0.6994; 0.1672 0.7483 0.6910; 0.0002 0.6767 0.9395; 0.1660 0.9074 0.9376; 0.3316 0.9906 0.2052; 0.4973 0.2561 0.1855; 0.3340 0.1820 0.4441; 0.4976 0.4227 0.4585; 0.3228 0.0083 0.7007; 0.4891 0.2536 0.7045; 0.3169 0.1697 0.9483; 0.4971 0.4224 0.9378; 0.3214 0.5062 0.1960; 0.4989 0.7446 0.2166; 0.3147 0.6587 0.4421; 0.4952 0.9172 0.4512; 0.3300 0.5040 0.6974; 0.4895 0.7429 0.6884; 0.3254 0.6770 0.9404; 0.5098 0.9212 0.9447; 0.6572 0.9919 0.2057; 0.8452 0.2437 0.1928; 0.6646 0.1818 0.4516; 0.8382 0.4180 0.4509; 0.6720 0.9982 0.6883; 0.8385 0.2590 0.6889; 0.6786 0.1588 0.9514; 0.8341 0.4046 0.9436; 0.6665 0.5057 0.1947; 0.8360 0.7356 0.1943; 0.6805 0.6578 0.4518; 0.8441 0.9076 0.4448; 0.6675 0.4866 0.6981; 0.8475 0.7415 0.6871; 0.6760 0.6731 0.9381; 0.8301 0.9128 0.9626"}}, "run_times": ["one phase's search with PET-MAD, and its r²SCAN+rVV10 relaxations in our DFT code, 2 runs (96 atoms): 154 to 226 s each on 8 vCPUs (AMD EPYC).", "r²SCAN+rVV10 relaxations and responses to fields and strains, for 1 phase, in our DFT code (96 atoms): 129 s on one H200.", "the phases relaxed again in r²SCAN, in our DFT code, with steps from PET-MAD (96 atoms): 71 s on 8 vCPUs (AMD EPYC).", "r²SCAN relaxations and responses to fields and strains, for 1 phase, in our DFT code (96 atoms): 94 s on one H200.", "the phases relaxed again in PBEsol, in our DFT code, with steps from PET-MAD (96 atoms): 45 s on 8 vCPUs (AMD EPYC).", "PBEsol relaxations and responses to fields and strains, for 1 phase, in our DFT code (96 atoms): 82 s on one H200.", "the phases relaxed again in LDA, in our DFT code, with steps from PET-MAD (96 atoms): 48 s on 8 vCPUs (AMD EPYC).", "LDA relaxations and responses to fields and strains, for 1 phase, in our DFT code (96 atoms): 65 s on one H200.", "HSE06 relaxations and responses to fields and strains, for 1 phase, in our DFT code (96 atoms): 206 s on one H200."]}